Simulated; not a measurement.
{"material": "amorphous SiO₂/largely crystalline HfO₂ with an oxide layer of 75% Ge and 25% Ta", "family": "dipole layers between amorphous silica and largely crystalline hafnia", "design": {"dopant": "Ta", "codopant": "Ge", "share": 75}, "added_cations_1e14_per_cm2": {"Ge": 5.44, "Ta": 1.81}, "method": "Learned potentials made this structure. NEP89 quenched the two films, and PET-MAD relaxed them, and then, with every mass set to 25 u, melted the middle of the stack at 5000 K, held it at 3200 K for 4.5 ps, cooled it to 1400 K in 9 ps and then to 100 K, and relaxed it. r²SCAN at 500 eV (PAW, Γ point, dipole correction) then relaxed it for up to 12 steps, towards 0.12 eV/Å. Atoms tagged 0 stayed where the potentials put them, and those tagged 2 moved as one body. The undoped stacks' and crystalline oxides' values were calculated beforehand in the DFT code, with the same PAW files. A threshold shift is the vacuum step of a blank, which is the same stack with a layer of HfO₂, less this stack's.", "check_against_measurements": "This method missed its check: for six elements, differences between mean shifts were 0.32 V off, where 0.25 was allowed and predicting no change gives 0.44. That supports a large change's direction, and not its size. The other quantities are unchecked. No measured shift was compared for Ge.", "limits": "There is no silicon channel, gate metal or fixed charge, and the layer was put at the interface by hand. The potentials have no explicit long-range electrostatics. PET-MAD's energies favour large dipoles more than r²SCAN's do, so it probably exaggerates differences between layers. The slab's free faces can set its gap. The melt's height is fixed by an assumed volume for each oxide, which the added thickness mostly repeats.", "note": "This is one small glass. Its step scatters from glass to glass by 0.6 to 1.2 V, depending on the layer, so only the mean of many is a prediction. A state's shares are as the DFT code divides it among the atoms, and another division would give other shares.", "zero_of_the_shifts": "The blank only adds HfO₂ to HfO₂, which should shift nothing, yet its vacuum step lies 0.26 ± 0.05 V from that of the stack with no layer, for an unknown cause. So the zero of these shifts is unsure by about that much, and those from the blank were mostly more negative than the measured ones. This layer's mean shift is negative from the blank and positive from the stack with no layer, so the calculation doesn't show which way it moves a threshold.", "threshold_shift_of_all_cells_V": {"mean": -0.209, "standard_error": 0.072, "cells": 126, "mean_from_the_stack_with_no_layer": 0.06}, "r2SCAN": {"vacuum_step_hafnia_less_silica_eV": -0.847, "slab_gap_eV": 3.818, "highest_filled_state_shares": {"Si": 0.0, "O": 0.95, "Hf": 0.05, "Ta": 0.0, "Ge": 0.0}, "lowest_empty_state_shares": {"Si": 0.04, "O": 0.55, "Hf": 0.09, "Ta": 0.08, "Ge": 0.24}, "threshold_shift_V": -0.758, "largest_force_left_eV_per_angstrom": 0.061, "dopants": {"Ge": {"effective_coordination_number": 4.05, "oxygen_bond_angstrom": 1.758, "share_of_its_oxygens_on_Si": 0.38, "share_of_its_oxygens_on_Hf": 0.38}, "Ta": {"effective_coordination_number": 4.42, "oxygen_bond_angstrom": 1.899, "share_of_its_oxygens_on_Si": 0.0, "share_of_its_oxygens_on_Hf": 0.8}}, "Si_O_Si_bridges": 42, "oxygens_on_one_Si": 12, "O_O_bonds": 0}, "structure_from_the_learned_potentials": {"cell_angstrom": [10.5, 10.5, 30.0], "elements": "Si Si O O Si O O Si O Si Si Si O O O O Si Si O O O O Si O O O O O Si O Si O O O O O Si O Si O Si O O O O O O O O O Si O Si Si Si Si O Si O O O O O Si Si O O O O O O Si O Hf O Hf O O O O O O O O O Hf O Hf Hf O O O O O O Hf Hf O Hf Hf O O O O O O Hf Hf O Hf Hf Hf O O Hf O Hf O O Hf O Hf O O Hf Hf O Hf O O O O O O Hf O O O O Hf O Hf O O O O O O O O O O Ta O O O Ge O O Ge Ge Ge Ge O Ge Ta O O O", "tags": "0110000100011010001011010101101001010110101110000001011100011110110101012221211111212112122112121111211222211121222122222222121122211122112211111111111111111111111111111", "positions_angstrom": [[4.136, 7.156, 6.668], [9.233, 0.06, 13.115], [9.867, 9.736, 14.377], [8.192, 3.64, 8.987], [0.783, 10.255, 6.32], [3.46, 0.611, 9.352], [5.888, 6.121, 8.887], [2.819, 6.37, 11.062], [10.328, 5.417, 8.265], [1.398, 2.364, 6.814], [1.23, 7.497, 6.239], [8.622, 5.634, 12.756], [8.947, 9.638, 11.784], [1.045, 3.868, 6.39], [2.494, 2.826, 10.127], [9.166, 0.664, 9.185], [3.33, 0.616, 7.745], [4.938, 7.411, 9.284], [7.668, 5.233, 13.95], [4.761, 0.127, 7.206], [8.637, 4.667, 11.47], [6.185, 2.912, 13.501], [5.347, 4.935, 7.865], [2.75, 1.186, 12.088], [4.253, 4.158, 8.774], [7.844, 0.639, 13.711], [7.31, 9.97, 7.421], [1.488, 6.424, 10.11], [9.418, 8.129, 11.437], [4.71, 5.647, 6.549], [8.534, 3.346, 10.546], [0.608, 2.029, 8.195], [0.932, 1.259, 5.685], [1.041, 0.585, 10.292], [3.703, 7.352, 8.227], [3.526, 4.935, 11.152], [5.804, 9.42, 7.49], [4.977, 2.779, 11.023], [3.819, 3.038, 17.136], [8.168, 1.87, 7.04], [10.455, 1.52, 9.565], [9.794, 10.191, 6.917], [10.064, 2.302, 18.825], [5.749, 0.577, 12.332], [2.347, 6.528, 12.612], [0.265, 6.257, 5.796], [1.03, 7.616, 7.869], [5.348, 8.243, 6.422], [2.071, 10.156, 7.339], [5.714, 8.797, 8.993], [7.937, 3.423, 7.413], [10.034, 2.742, 10.517], [8.584, 0.428, 7.664], [2.504, 1.248, 10.482], [3.868, 3.67, 10.258], [0.963, 6.96, 13.284], [6.418, 3.913, 7.236], [10.377, 4.962, 6.703], [2.784, 7.264, 5.812], [4.087, 7.356, 10.681], [0.308, 7.977, 12.24], [7.484, 2.328, 11.224], [4.949, 4.116, 16.502], [0.256, 6.779, 9.034], [6.084, 2.172, 12.056], [8.385, 7.111, 12.164], [2.973, 2.084, 7.116], [9.655, 7.651, 9.881], [0.846, 8.879, 5.469], [9.096, 3.075, 14.532], [8.918, 4.305, 6.458], [6.362, 10.419, 13.705], [3.634, 0.341, 24.467], [10.254, 7.338, 23.003], [6.12, 2.089, 22.703], [9.374, 6.076, 16.971], [6.118, 5.588, 22.71], [5.159, 10.403, 17.827], [7.728, 4.204, 19.79], [7.202, 1.825, 19.286], [2.417, 6.491, 19.568], [1.398, 3.268, 13.753], [0.869, 9.087, 22.711], [5.232, 5.312, 18.738], [0.867, 5.589, 22.716], [1.092, 3.64, 19.03], [0.158, 4.854, 16.017], [2.341, 2.089, 24.095], [7.253, 3.536, 15.06], [8.883, 3.837, 24.472], [8.844, 2.094, 22.508], [4.617, 7.83, 18.19], [9.699, 0.371, 20.805], [3.596, 2.096, 22.511], [6.9, 9.56, 19.577], [10.254, 3.838, 23.0], [3.669, 2.149, 20.352], [10.403, 5.316, 18.835], [8.821, 5.751, 20.392], [8.835, 2.248, 20.407], [6.119, 9.088, 22.708], [7.754, 4.753, 16.937], [10.077, 3.844, 20.911], [3.595, 9.086, 22.514], [3.632, 3.838, 24.47], [8.841, 5.588, 22.515], [2.34, 5.587, 24.1], [5.028, 9.084, 19.753], [9.142, 7.355, 18.686], [7.234, 0.348, 17.773], [2.34, 9.087, 24.098], [8.715, 8.906, 20.228], [8.883, 0.341, 24.462], [8.881, 7.338, 24.473], [7.589, 9.087, 24.096], [8.747, 7.254, 15.524], [10.257, 0.339, 22.995], [6.442, 3.837, 24.521], [3.592, 5.588, 22.513], [7.591, 2.089, 24.092], [3.631, 7.338, 24.468], [5.007, 0.339, 22.997], [6.444, 0.34, 24.521], [1.192, 3.837, 24.527], [3.985, 5.514, 20.417], [7.589, 5.587, 24.098], [5.426, 0.369, 14.935], [0.423, 0.422, 18.435], [1.194, 0.339, 24.521], [1.191, 7.34, 24.531], [6.441, 7.339, 24.524], [10.3, 7.304, 20.88], [7.024, 2.191, 16.721], [4.552, 0.328, 20.711], [5.003, 3.838, 22.996], [8.843, 9.084, 22.513], [4.936, 3.758, 20.918], [9.053, 10.16, 18.459], [0.869, 2.09, 22.708], [5.004, 7.336, 22.997], [6.66, 8.801, 13.799], [6.542, 3.574, 18.281], [3.55, 9.042, 15.849], [2.502, 3.951, 20.374], [0.845, 7.169, 17.251], [3.542, 1.643, 16.348], [4.797, 7.373, 20.842], [10.291, 1.225, 12.73], [10.479, 1.22, 16.577], [4.622, 2.627, 18.539], [3.134, 6.497, 16.319], [7.663, 7.278, 20.76], [0.816, 7.307, 19.172], [1.212, 9.554, 16.74], [10.3, 5.626, 13.373], [7.35, 9.478, 16.383], [2.098, 7.991, 16.172], [2.422, 3.744, 17.518], [1.06, 9.132, 19.319], [7.261, 8.126, 15.331], [0.496, 0.021, 15.461], [4.325, 0.058, 16.256], [1.449, 1.586, 13.188], [1.854, 0.504, 14.471], [0.035, 4.029, 14.537], [4.796, 6.347, 17.11], [6.051, 6.946, 15.886], [1.231, 7.636, 14.686], [1.989, 1.572, 19.326]]}, "structure_after_r2SCAN": {"cell_angstrom": [10.5, 10.5, 30.0], "elements": "Si Si O O Si O O Si O Si Si Si O O O O Si Si O O O O Si O O O O O Si O Si O O O O O Si O Si O Si O O O O O O O O O Si O Si Si Si Si O Si O O O O O Si Si O O O O O O Si O Hf O Hf O O O O O O O O O Hf O Hf Hf O O O O O O Hf Hf O Hf Hf O O O O O O Hf Hf O Hf Hf Hf O O Hf O Hf O O Hf O Hf O O Hf Hf O Hf O O O O O O Hf O O O O Hf O Hf O O O O O O O O O O Ta O O O Ge O O Ge Ge Ge Ge O Ge Ta O O O", "tags": "0110000100011010001011010101101001010110101110000001011100011110110101012221211111212112122112121111211222211121222122222222121122211122112211111111111111111111111111111", "positions_angstrom": [[4.136, 7.156, 6.668], [9.269, 0.073, 13.075], [9.877, 9.724, 14.33], [8.192, 3.64, 8.987], [0.783, 10.255, 6.32], [3.46, 0.611, 9.352], [5.888, 6.121, 8.887], [2.823, 6.372, 11.047], [10.328, 5.417, 8.265], [1.398, 2.364, 6.814], [1.23, 7.497, 6.239], [8.635, 5.662, 12.707], [8.968, 9.667, 11.735], [1.045, 3.868, 6.39], [2.49, 2.824, 10.126], [9.166, 0.664, 9.185], [3.33, 0.616, 7.745], [4.938, 7.411, 9.284], [7.676, 5.248, 13.888], [4.761, 0.127, 7.206], [8.649, 4.712, 11.411], [6.182, 2.916, 13.466], [5.347, 4.935, 7.865], [2.788, 1.162, 12.068], [4.253, 4.158, 8.774], [7.887, 0.668, 13.662], [7.31, 9.97, 7.421], [1.486, 6.422, 10.101], [9.425, 8.156, 11.398], [4.71, 5.647, 6.549], [8.549, 3.362, 10.538], [0.608, 2.029, 8.195], [0.932, 1.259, 5.685], [1.044, 0.584, 10.282], [3.703, 7.352, 8.227], [3.526, 4.938, 11.138], [5.804, 9.42, 7.49], [4.981, 2.781, 11.004], [3.941, 3.036, 17.005], [8.168, 1.87, 7.04], [10.455, 1.52, 9.565], [9.794, 10.191, 6.917], [10.222, 2.283, 18.719], [5.796, 0.575, 12.271], [2.363, 6.543, 12.591], [0.265, 6.257, 5.796], [1.03, 7.616, 7.869], [5.348, 8.243, 6.422], [2.071, 10.156, 7.339], [5.714, 8.797, 8.993], [7.937, 3.423, 7.413], [10.044, 2.75, 10.511], [8.584, 0.428, 7.664], [2.507, 1.245, 10.478], [3.865, 3.669, 10.256], [0.968, 6.98, 13.226], [6.418, 3.913, 7.236], [10.377, 4.962, 6.703], [2.784, 7.264, 5.812], [4.089, 7.363, 10.675], [0.328, 7.994, 12.17], [7.498, 2.352, 11.211], [5.065, 4.084, 16.32], [0.256, 6.779, 9.034], [6.095, 2.177, 12.028], [8.396, 7.143, 12.131], [2.973, 2.084, 7.116], [9.645, 7.662, 9.844], [0.846, 8.879, 5.469], [9.106, 3.108, 14.444], [8.918, 4.305, 6.458], [6.422, 10.421, 13.636], [3.901, 0.294, 24.32], [10.521, 7.292, 22.856], [6.387, 2.042, 22.556], [9.486, 6.057, 16.883], [6.385, 5.542, 22.564], [5.242, 10.393, 17.747], [7.938, 4.147, 19.694], [7.343, 1.777, 19.211], [2.615, 6.425, 19.408], [1.434, 3.263, 13.673], [1.136, 9.04, 22.564], [5.381, 5.27, 18.575], [1.133, 5.543, 22.57], [1.26, 3.602, 18.971], [0.258, 4.858, 15.902], [2.608, 2.043, 23.948], [7.253, 3.561, 15.018], [9.15, 3.791, 24.325], [9.11, 2.047, 22.361], [4.774, 7.784, 18.042], [9.942, 0.338, 20.616], [3.863, 2.049, 22.364], [7.029, 9.487, 19.466], [10.521, 3.792, 22.853], [3.864, 2.1, 20.222], [10.57, 5.283, 18.72], [9.023, 5.705, 20.283], [9.008, 2.222, 20.281], [6.386, 9.041, 22.561], [7.858, 4.749, 16.866], [10.31, 3.797, 20.773], [3.862, 9.04, 22.368], [3.899, 3.792, 24.323], [9.108, 5.541, 22.368], [2.607, 5.541, 23.953], [5.157, 9.034, 19.639], [9.306, 7.328, 18.582], [7.344, 0.318, 17.692], [2.607, 9.04, 23.952], [8.858, 8.85, 20.1], [9.15, 0.295, 24.315], [9.148, 7.292, 24.326], [7.856, 9.04, 23.949], [8.833, 7.232, 15.444], [10.524, 0.292, 22.848], [6.708, 3.791, 24.374], [3.858, 5.541, 22.366], [7.858, 2.043, 23.945], [3.898, 7.291, 24.321], [5.274, 0.293, 22.85], [6.711, 0.294, 24.374], [1.458, 3.79, 24.38], [4.184, 5.459, 20.279], [7.856, 5.541, 23.951], [5.498, 0.366, 14.868], [0.543, 0.376, 18.39], [1.461, 0.293, 24.374], [1.458, 7.294, 24.384], [6.708, 7.292, 24.377], [10.506, 7.238, 20.747], [7.124, 2.176, 16.653], [4.775, 0.303, 20.587], [5.27, 3.792, 22.849], [9.11, 9.038, 22.366], [5.179, 3.707, 20.748], [9.163, 10.112, 18.346], [1.136, 2.044, 22.561], [5.271, 7.29, 22.85], [6.74, 8.81, 13.712], [6.683, 3.546, 18.235], [3.618, 9.055, 15.76], [2.712, 3.895, 20.286], [0.975, 7.13, 17.139], [3.614, 1.638, 16.24], [5.012, 7.31, 20.694], [10.34, 1.223, 12.697], [10.526, 1.203, 16.53], [4.76, 2.61, 18.392], [3.242, 6.51, 16.143], [7.853, 7.22, 20.66], [1.008, 7.254, 19.047], [1.278, 9.528, 16.668], [10.316, 5.642, 13.292], [7.408, 9.44, 16.304], [2.184, 7.99, 16.057], [2.568, 3.761, 17.432], [1.253, 9.08, 19.216], [7.349, 8.109, 15.226], [0.516, -0.006, 15.419], [4.398, 0.056, 16.183], [1.495, 1.567, 13.171], [1.884, 0.472, 14.438], [0.064, 4.016, 14.445], [4.892, 6.311, 16.949], [6.145, 6.908, 15.729], [1.238, 7.686, 14.61], [2.15, 1.539, 19.228]]}, "run_times": ["melt and quench of 2 cells with the learned potential PET-MAD, 64 runs (169 atoms): 2,138 to 6,758 s each on 4 vCPUs (AMD EPYC, Intel Xeon).", "r²SCAN relaxation, 127 runs (169 atoms): 109 to 902 s each on 16 vCPUs (AMD EPYC, Intel Xeon).", "HSE06 single point, 4 runs (169 atoms): 449 to 876 s each on 16 vCPUs (AMD EPYC, Intel Xeon)."]}